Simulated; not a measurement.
{"material": "amorphous Al₀.₇Ti₀.₃O₁.₆₅ on GaN", "family": "amorphous insulators on GaN and silicon carbide", "design": {"channel": "GaN", "host": "Al", "guest": "Ti", "share": 0.3, "nitrogen": 0}, "what": "one periodic stack of amorphous Al₀.₇Ti₀.₃O₁.₆₅ and GaN(0001), with two interfaces", "formula": "Al32Ga120Ti14H18N120O85", "method": "Quenched from the melt with the learned potential PET-MAD, and partly relaxed in r²SCAN with the channel's inner planes held. The barriers use this stack's line-up, HSE06 edges for the channel, and dielectric-dependent PBE0 edges for the vibrating glass. The channel is two mirrored halves, whose backs are capped with hydrogen and face each other across a gap.", "check_against_measurements": {"summary": "Barriers for holes were compared with 18 photoemission values from three groups, mostly of simple oxides on GaN. A change of insulator within one group's values was 0.63 eV off, against 1.03 eV for predicting no change, but among the metal oxides alone it was hardly better than predicting no change. Barriers for electrons failed the same check (1.6 eV off, no better than no change), and oxynitrides, the interface's own dipole and the other properties are unchecked.", "properties": {"barrier for holes": {"bar": "missed, with an error in a change of 0.63 eV, where 0.5 was allowed and predicting no change gives 1.03", "least_change_taken_as_resolved": "0.65 eV"}}, "failed": {"barrier for electrons": "an error in a change of 1.63 eV, against a bar of 0.50 and 1.60 for predicting no change"}}, "known_limit": "Against 12 measured cases on GaN and SiC, ten of this method's conduction edges were within about 0.8 eV, as often high as low. MgO's was about 3 eV too low, and that of an oxide of Al and Ti 1.5 eV too high. So a change in the barrier for electrons between insulators was no better than predicting none.", "caveats": ["By our own rule, a cell is partly crystallised if its cations' strongest Bragg peak is over half a perfect crystal's. Glassy ones have 0.15 to 0.4 of it, and some lie between.", "The hybrid's gaps of these glasses can miss those of real films by about 2 eV either way. Silica's is 9.9 eV against a measured 8.9 (Afanas'ev and Stesmans, 2000), and MgO's barriers on GaN are 2.3 eV for holes and 0.1 for electrons, against a measured 1.2 and 2.8 (Supardan and colleagues, 2019)."], "why_null": "On GaN, this method put the conduction edge about 3 eV too low for MgO, and 1.5 eV too high for an oxide of Al and Ti, so it gives no barrier for electrons for insulators like those.", "against_photoemission": "This very pair wasn't compared. In the check's Al₀.₆₄Ti₀.₃₆O₁.₆₈ on GaN, the insulator's conduction edge over the channel's valence edge is 1.55 eV above one group's measured value, and the barrier for holes is 0.66 eV above one group's measured value. This design may miss by another amount.", "quench_ps": 13.8, "partly_crystallised": false, "strongest_bragg_peak_of_the_cations": 0.196, "barriers_ev": {"electrons": null, "holes": 1.417}, "r2scan_gap_at_one_k_point_ev": 2.418, "largest_force_left_ev_angstrom": 0.08, "structure_from_learned_potential": {"lattice_angstrom": [[9.567, 5.524, 0.0], [-9.567, 5.524, 0.0], [0.0, 0.0, 45.709]], "sites_fractional": [["Ga", 0.0028, 0.5032, 0.612], ["Ga", 0.1655, 0.8336, 0.6151], ["Ga", 0.9969, 0.0009, 0.613], ["Ga", 0.1571, 0.3334, 0.6133], ["Ga", 0.3317, 0.6681, 0.6151], ["Ga", 0.3295, 0.173, 0.6128], ["Ga", 0.4986, 0.4996, 0.6154], ["Ga", 0.6619, 0.8271, 0.6153], ["Ga", 0.5, 0.0023, 0.6122], ["Ga", 0.6581, 0.3296, 0.6117], ["Ga", 0.8358, 0.6659, 0.6138], ["Ga", 0.8287, 0.1727, 0.6137], ["N", 0.1677, 0.6706, 0.5989], ["N", 0.3308, 0.0039, 0.6007], ["N", 0.1594, 0.1669, 0.5992], ["N", 0.33, 0.4989, 0.6017], ["N", 0.5015, 0.8342, 0.5997], ["N", 0.4955, 0.3363, 0.5984], ["N", 0.6666, 0.6633, 0.6], ["N", 0.8284, 0.0014, 0.6018], ["N", 0.663, 0.1665, 0.5982], ["N", 0.83, 0.4973, 0.6005], ["N", 0.0007, 0.836, 0.5998], ["N", 0.9947, 0.334, 0.5981], ["Ga", 0.1677, 0.6677, 0.5569], ["Ga", 0.3326, 0.0002, 0.5574], ["Ga", 0.1656, 0.1667, 0.5567], ["Ga", 0.3333, 0.5002, 0.5579], ["Ga", 0.5005, 0.8331, 0.5573], ["Ga", 0.4992, 0.3342, 0.5565], ["Ga", 0.6665, 0.6659, 0.5574], ["Ga", 0.8321, 1.0, 0.5578], ["Ga", 0.6664, 0.1664, 0.5562], ["Ga", 0.833, 0.4998, 0.5571], ["Ga", 0.0007, 0.8337, 0.5571], ["Ga", 0.9993, 0.3332, 0.5563], ["N", 0.0, 0.5, 0.543], ["N", 0.1667, 0.8333, 0.543], ["N", 0.0, 0.0, 0.543], ["N", 0.1667, 0.3333, 0.543], ["N", 0.3333, 0.6667, 0.543], ["N", 0.3333, 0.1667, 0.543], ["N", 0.5, 0.5, 0.543], ["N", 0.6667, 0.8333, 0.543], ["N", 0.5, 0.0, 0.543], ["N", 0.6667, 0.3333, 0.543], ["N", 0.8333, 0.6667, 0.543], ["N", 0.8333, 0.1667, 0.543], ["Ga", 0.0, 0.5, 0.5002], ["Ga", 0.1667, 0.8333, 0.5002], ["Ga", 0.0, 0.0, 0.5002], ["Ga", 0.1667, 0.3333, 0.5002], ["Ga", 0.3333, 0.6667, 0.5002], ["Ga", 0.3333, 0.1667, 0.5002], ["Ga", 0.5, 0.5, 0.5002], ["Ga", 0.6667, 0.8333, 0.5002], ["Ga", 0.5, 0.0, 0.5002], ["Ga", 0.6667, 0.3333, 0.5002], ["Ga", 0.8333, 0.6667, 0.5002], ["Ga", 0.8333, 0.1667, 0.5002], ["N", 0.1667, 0.6667, 0.4862], ["N", 0.3333, 1.0, 0.4862], ["N", 0.1667, 0.1667, 0.4862], ["N", 0.3333, 0.5, 0.4862], ["N", 0.5, 0.8333, 0.4862], ["N", 0.5, 0.3333, 0.4862], ["N", 0.6667, 0.6667, 0.4862], ["N", 0.8333, 1.0, 0.4862], ["N", 0.6667, 0.1667, 0.4862], ["N", 0.8333, 0.5, 0.4862], ["N", 0.0, 0.8333, 0.4862], ["N", 1.0, 0.3333, 0.4862], ["Ga", 0.1667, 0.6667, 0.4434], ["Ga", 0.3333, 1.0, 0.4434], ["Ga", 0.1667, 0.1667, 0.4434], ["Ga", 0.3333, 0.5, 0.4434], ["Ga", 0.5, 0.8333, 0.4434], ["Ga", 0.5, 0.3333, 0.4434], ["Ga", 0.6667, 0.6667, 0.4434], ["Ga", 0.8333, 1.0, 0.4434], ["Ga", 0.6667, 0.1667, 0.4434], ["Ga", 0.8333, 0.5, 0.4434], ["Ga", 0.0, 0.8333, 0.4434], ["Ga", 1.0, 0.3333, 0.4434], ["N", 0.0, 0.5, 0.4294], ["N", 0.1667, 0.8333, 0.4294], ["N", 0.0, 0.0, 0.4294], ["N", 0.1667, 0.3333, 0.4294], ["N", 0.3333, 0.6667, 0.4294], ["N", 0.3333, 0.1667, 0.4294], ["N", 0.5, 0.5, 0.4294], ["N", 0.6667, 0.8333, 0.4294], ["N", 0.5, 0.0, 0.4294], ["N", 0.6667, 0.3333, 0.4294], ["N", 0.8333, 0.6667, 0.4294], ["N", 0.8333, 0.1667, 0.4294], ["Ga", 0.0, 0.5, 0.3866], ["Ga", 0.1667, 0.8333, 0.3866], ["Ga", 0.0, 0.0, 0.3866], ["Ga", 0.1667, 0.3333, 0.3866], ["Ga", 0.3333, 0.6667, 0.3866], ["Ga", 0.3333, 0.1667, 0.3866], ["Ga", 0.5, 0.5, 0.3866], ["Ga", 0.6667, 0.8333, 0.3866], ["Ga", 0.5, 0.0, 0.3866], ["Ga", 0.6667, 0.3333, 0.3866], ["Ga", 0.8333, 0.6667, 0.3866], ["Ga", 0.8333, 0.1667, 0.3866], ["N", 0.1667, 0.6667, 0.3725], ["N", 0.3333, 1.0, 0.3725], ["N", 0.1667, 0.1667, 0.3725], ["N", 0.3333, 0.5, 0.3725], ["N", 0.5, 0.8333, 0.3725], ["N", 0.5, 0.3333, 0.3725], ["N", 0.6667, 0.6667, 0.3725], ["N", 0.8333, 1.0, 0.3725], ["N", 0.6667, 0.1667, 0.3725], ["N", 0.8333, 0.5, 0.3725], ["N", 0.0, 0.8333, 0.3725], ["N", 1.0, 0.3333, 0.3725], ["H", 0.3333, 1.0, 0.3502], ["H", 0.1667, 0.1667, 0.3502], ["H", 0.3333, 0.5, 0.3502], ["H", 0.5, 0.8333, 0.3502], ["H", 0.6667, 0.6667, 0.3502], ["H", 0.6667, 0.1667, 0.3502], ["H", 0.8333, 0.5, 0.3502], ["H", 0.0, 0.8333, 0.3502], ["H", 1.0, 0.3333, 0.3502], ["Ga", 0.0048, 0.5032, 0.0004], ["Ga", 0.1647, 0.8294, 0.9985], ["Ga", 0.0043, 0.999, 0.9991], ["Ga", 0.1748, 0.3384, 0.9995], ["Ga", 0.3336, 0.6663, 0.0], ["Ga", 0.3472, 0.1601, 0.9996], ["Ga", 0.5001, 0.5012, 0.0031], ["Ga", 0.6699, 0.8395, 0.0015], ["Ga", 0.4954, 0.0058, 0.0003], ["Ga", 0.6664, 0.3335, 0.9966], ["Ga", 0.8308, 0.6685, 0.0001], ["Ga", 0.8475, 0.1737, 0.9998], ["N", 0.1705, 0.6695, 0.0144], ["N", 0.3242, 0.9898, 0.0166], ["N", 0.1752, 0.1666, 0.0107], ["N", 0.335, 0.5024, 0.0153], ["N", 0.5004, 0.8386, 0.0129], ["N", 0.5024, 0.333, 0.0142], ["N", 0.6662, 0.6706, 0.0152], ["N", 0.8422, 0.0048, 0.0144], ["N", 0.6746, 0.1698, 0.012], ["N", 0.8325, 0.5004, 0.0125], ["N", 0.9989, 0.8314, 0.0135], ["N", 0.0084, 0.3371, 0.0146], ["Ga", 0.1674, 0.6678, 0.0566], ["Ga", 0.3316, 0.9982, 0.0578], ["Ga", 0.1681, 0.1666, 0.0556], ["Ga", 0.3329, 0.5003, 0.0574], ["Ga", 0.4995, 0.8341, 0.0564], ["Ga", 0.5006, 0.3325, 0.0568], ["Ga", 0.6672, 0.6675, 0.0574], ["Ga", 0.8351, 0.0011, 0.0569], ["Ga", 0.6682, 0.1677, 0.0557], ["Ga", 0.8328, 0.4996, 0.0559], ["Ga", 0.0004, 0.833, 0.0564], ["Ga", 0.0012, 0.3339, 0.0568], ["N", 0.0, 0.5, 0.0708], ["N", 0.1667, 0.8333, 0.0708], ["N", 0.0, 0.0, 0.0708], ["N", 0.1667, 0.3333, 0.0708], ["N", 0.3333, 0.6667, 0.0708], ["N", 0.3333, 0.1667, 0.0708], ["N", 0.5, 0.5, 0.0708], ["N", 0.6667, 0.8333, 0.0708], ["N", 0.5, 0.0, 0.0708], ["N", 0.6667, 0.3333, 0.0708], ["N", 0.8333, 0.6667, 0.0708], ["N", 0.8333, 0.1667, 0.0708], ["Ga", 0.0, 0.5, 0.1136], ["Ga", 0.1667, 0.8333, 0.1136], ["Ga", 0.0, 0.0, 0.1136], ["Ga", 0.1667, 0.3333, 0.1136], ["Ga", 0.3333, 0.6667, 0.1136], ["Ga", 0.3333, 0.1667, 0.1136], ["Ga", 0.5, 0.5, 0.1136], ["Ga", 0.6667, 0.8333, 0.1136], ["Ga", 0.5, 0.0, 0.1136], ["Ga", 0.6667, 0.3333, 0.1136], ["Ga", 0.8333, 0.6667, 0.1136], ["Ga", 0.8333, 0.1667, 0.1136], ["N", 0.1667, 0.6667, 0.1276], ["N", 0.3333, 1.0, 0.1276], ["N", 0.1667, 0.1667, 0.1276], ["N", 0.3333, 0.5, 0.1276], ["N", 0.5, 0.8333, 0.1276], ["N", 0.5, 0.3333, 0.1276], ["N", 0.6667, 0.6667, 0.1276], ["N", 0.8333, 1.0, 0.1276], ["N", 0.6667, 0.1667, 0.1276], ["N", 0.8333, 0.5, 0.1276], ["N", 0.0, 0.8333, 0.1276], ["N", 1.0, 0.3333, 0.1276], ["Ga", 0.1667, 0.6667, 0.1705], ["Ga", 0.3333, 1.0, 0.1705], ["Ga", 0.1667, 0.1667, 0.1705], ["Ga", 0.3333, 0.5, 0.1705], ["Ga", 0.5, 0.8333, 0.1705], ["Ga", 0.5, 0.3333, 0.1705], ["Ga", 0.6667, 0.6667, 0.1705], ["Ga", 0.8333, 1.0, 0.1705], ["Ga", 0.6667, 0.1667, 0.1705], ["Ga", 0.8333, 0.5, 0.1705], ["Ga", 0.0, 0.8333, 0.1705], ["Ga", 1.0, 0.3333, 0.1705], ["N", 0.0, 0.5, 0.1845], ["N", 0.1667, 0.8333, 0.1845], ["N", 0.0, 0.0, 0.1845], ["N", 0.1667, 0.3333, 0.1845], ["N", 0.3333, 0.6667, 0.1845], ["N", 0.3333, 0.1667, 0.1845], ["N", 0.5, 0.5, 0.1845], ["N", 0.6667, 0.8333, 0.1845], ["N", 0.5, 0.0, 0.1845], ["N", 0.6667, 0.3333, 0.1845], ["N", 0.8333, 0.6667, 0.1845], ["N", 0.8333, 0.1667, 0.1845], ["Ga", 0.0, 0.5, 0.2273], ["Ga", 0.1667, 0.8333, 0.2273], ["Ga", 0.0, 0.0, 0.2273], ["Ga", 0.1667, 0.3333, 0.2273], ["Ga", 0.3333, 0.6667, 0.2273], ["Ga", 0.3333, 0.1667, 0.2273], ["Ga", 0.5, 0.5, 0.2273], ["Ga", 0.6667, 0.8333, 0.2273], ["Ga", 0.5, 0.0, 0.2273], ["Ga", 0.6667, 0.3333, 0.2273], ["Ga", 0.8333, 0.6667, 0.2273], ["Ga", 0.8333, 0.1667, 0.2273], ["N", 0.1667, 0.6667, 0.2413], ["N", 0.3333, 1.0, 0.2413], ["N", 0.1667, 0.1667, 0.2413], ["N", 0.3333, 0.5, 0.2413], ["N", 0.5, 0.8333, 0.2413], ["N", 0.5, 0.3333, 0.2413], ["N", 0.6667, 0.6667, 0.2413], ["N", 0.8333, 1.0, 0.2413], ["N", 0.6667, 0.1667, 0.2413], ["N", 0.8333, 0.5, 0.2413], ["N", 0.0, 0.8333, 0.2413], ["N", 1.0, 0.3333, 0.2413], ["H", 0.3333, 1.0, 0.2636], ["H", 0.1667, 0.1667, 0.2636], ["H", 0.3333, 0.5, 0.2636], ["H", 0.5, 0.8333, 0.2636], ["H", 0.6667, 0.6667, 0.2636], ["H", 0.6667, 0.1667, 0.2636], ["H", 0.8333, 0.5, 0.2636], ["H", 0.0, 0.8333, 0.2636], ["H", 1.0, 0.3333, 0.2636], ["O", 0.7969, 0.9848, 0.9139], ["O", 0.0886, 0.2895, 0.6523], ["Al", 0.8558, 0.8309, 0.6671], ["O", 0.035, 0.2324, 0.7643], ["Al", 0.148, 0.9584, 0.9372], ["Al", 0.7203, 0.0397, 0.9408], ["O", 0.0842, 0.5217, 0.855], ["O", 0.6005, 0.5543, 0.8569], ["O", 0.3562, 0.1281, 0.6951], ["O", 0.6892, 0.7917, 0.6538], ["Al", 0.9732, 0.3454, 0.67], ["Al", 0.9873, 0.8748, 0.8713], ["O", 0.8785, 0.4842, 0.6938], ["Al", 0.3614, 0.5034, 0.9414], ["Ti", 0.814, 0.114, 0.7247], ["O", 0.6505, 0.542, 0.9092], ["Al", 0.1797, 0.633, 0.78], ["Ti", 0.8303, 0.8505, 0.9387], ["O", 0.0984, 0.9164, 0.838], ["Al", 0.6455, 0.5102, 0.9463], ["O", 0.6904, 0.0478, 0.6972], ["Ti", 0.4841, 0.3003, 0.6768], ["Al", 0.2133, 0.5077, 0.8361], ["O", 0.295, 0.6358, 0.8081], ["Ti", 0.2851, 0.8902, 0.887], ["Ti", 0.0023, 0.7942, 0.8054], ["O", 0.8906, 0.2424, 0.8758], ["O", 0.3568, 0.0339, 0.7518], ["O", 0.8721, 0.6019, 0.8063], ["Al", 0.9177, 0.1092, 0.8885], ["Al", 0.1421, 0.1745, 0.6676], ["O", 0.7046, 0.8818, 0.9622], ["O", 0.9584, 0.5907, 0.9089], ["O", 0.5916, 0.2749, 0.6496], ["O", 0.1611, 0.2367, 0.7032], ["O", 0.1604, 0.8315, 0.9582], ["O", 0.4538, 0.6471, 0.7055], ["Ti", 0.4775, 0.4863, 0.8246], ["Al", 0.0415, 0.3067, 0.9379], ["O", 0.2654, 0.7444, 0.913], ["O", 0.8916, 0.6981, 0.6536], ["O", 0.3416, 0.8494, 0.7043], ["Al", 0.7556, 0.5445, 0.8408], ["O", 0.1143, 0.9911, 0.7229], ["Al", 0.9682, 0.4642, 0.7279], ["O", 0.473, 0.6599, 0.9133], ["O", 0.5026, 0.0035, 0.6533], ["O", 0.0381, 0.4792, 0.7657], ["O", 0.5676, 0.4516, 0.7064], ["O", 0.0871, 0.1112, 0.8129], ["O", 0.1296, 0.9069, 0.898], ["O", 0.3473, 0.6484, 0.9598], ["O", 0.3626, 0.5139, 0.8531], ["O", 0.8997, 0.0026, 0.7304], ["O", 0.9281, 0.9992, 0.8618], ["Ti", 0.5283, 0.1425, 0.9337], ["Al", 0.9107, 0.0138, 0.823], ["Al", 0.2437, 0.2212, 0.9042], ["O", 0.3222, 0.8761, 0.8505], ["Ti", 0.1006, 0.1432, 0.736], ["O", 0.276, 0.1335, 0.9335], ["Ti", 0.745, 0.427, 0.7854], ["O", 0.8871, 0.1776, 0.9594], ["Al", 0.3536, 0.8463, 0.6658], ["O", 0.1861, 0.8209, 0.6552], ["O", 0.6336, 0.8557, 0.7718], ["O", 0.1717, 0.7773, 0.7962], ["O", 0.4545, 0.1077, 0.9717], ["O", 0.3067, 0.2225, 0.651], ["O", 0.2545, 0.215, 0.7625], ["Al", 0.4537, 0.7454, 0.7862], ["O", 0.1085, 0.3652, 0.8116], ["O", 0.0323, 0.5081, 0.6516], ["Al", 0.1725, 0.2645, 0.792], ["O", 0.5156, 0.4913, 0.6563], ["O", 0.7354, 0.1385, 0.7569], ["O", 0.0689, 0.1954, 0.9112], ["O", 0.6117, 0.2459, 0.7009], ["Al", 0.7047, 0.7526, 0.7833], ["O", 0.8092, 0.3266, 0.8004], ["Ti", 0.0082, 0.6427, 0.6798], ["O", 0.3353, 0.3191, 0.8121], ["Ti", 0.916, 0.8184, 0.7337], ["O", 0.4969, 0.5034, 0.9625], ["O", 0.4878, 0.9234, 0.7992], ["O", 0.3605, 0.7027, 0.6536], ["Ti", 0.9463, 0.4259, 0.8801], ["O", 0.1973, 0.3655, 0.9589], ["O", 0.0332, 0.5064, 0.9621], ["Al", 0.4227, 0.7718, 0.9311], ["O", 0.6223, 0.4382, 0.8142], ["O", 0.3296, 0.6967, 0.7558], ["O", 0.7905, 0.4531, 0.8688], ["O", 0.0732, 0.4434, 0.9129], ["O", 0.3607, 0.4021, 0.9098], ["O", 0.8352, 0.8393, 0.81], ["Al", 0.2257, 0.1107, 0.8335], ["O", 0.133, 0.5813, 0.7089], ["Al", 0.332, 0.9158, 0.813], ["Al", 0.6691, 0.0198, 0.7862], ["Ti", 0.5829, 0.6243, 0.6881], ["O", 0.698, 0.1818, 0.927], ["O", 0.0125, 0.7463, 0.7123], ["O", 0.6445, 0.3582, 0.9567], ["Ti", 0.2763, 0.9778, 0.718], ["O", 0.877, 0.797, 0.9059], ["O", 0.531, 0.6321, 0.7975], ["O", 0.8084, 0.4497, 0.7456], ["O", 0.7753, 0.7547, 0.7007], ["Al", 0.4937, 0.543, 0.8881], ["O", 0.8253, 0.0975, 0.8076], ["O", 0.0011, 1.0, 0.6562], ["O", 0.4304, 0.0447, 0.9008], ["O", 0.0008, 0.9619, 0.9567], ["O", 0.0172, 0.8649, 0.7704], ["O", 0.3415, 0.0828, 0.8088], ["Al", 0.095, 0.6041, 0.9302], ["O", 0.2569, 0.1716, 0.8688], ["O", 0.7658, 0.6934, 0.7553], ["O", 0.7877, 0.6738, 0.96], ["O", 0.8106, 0.222, 0.6526], ["O", 0.9377, 0.2989, 0.7091], ["O", 0.877, 0.7029, 0.8587], ["Al", 0.6435, 0.3679, 0.7281], ["Al", 0.6447, 0.15, 0.6733], ["Al", 0.8238, 0.6085, 0.8936], ["O", 0.5594, 0.3104, 0.7633], ["Al", 0.9493, 0.2981, 0.7891], ["O", 0.5271, 0.9464, 0.9434], ["Al", 0.3877, 0.1783, 0.7743], ["Al", 0.3156, 0.6818, 0.717]]}, "structure_after_r2scan": {"lattice_angstrom": [[9.567, 5.524, 0.0], [-9.567, 5.524, 0.0], [0.0, 0.0, 45.709]], "sites_fractional": [["Ga", 0.0042, 0.503, 0.6114], ["Ga", 0.1661, 0.832, 0.6153], ["Ga", 0.9969, 0.9999, 0.6133], ["Ga", 0.1564, 0.3332, 0.6144], ["Ga", 0.3321, 0.6674, 0.6151], ["Ga", 0.3293, 0.1725, 0.6132], ["Ga", 0.4987, 0.4987, 0.6154], ["Ga", 0.6626, 0.8265, 0.6153], ["Ga", 0.5008, 0.0017, 0.6127], ["Ga", 0.6585, 0.3288, 0.6119], ["Ga", 0.8353, 0.6644, 0.6138], ["Ga", 0.8299, 0.1728, 0.6141], ["N", 0.1692, 0.6712, 0.5986], ["N", 0.3311, 0.0033, 0.6011], ["N", 0.1594, 0.167, 0.5996], ["N", 0.3298, 0.4977, 0.6018], ["N", 0.5023, 0.8341, 0.5998], ["N", 0.4955, 0.3352, 0.5986], ["N", 0.6667, 0.6623, 0.5999], ["N", 0.8291, 0.0013, 0.6018], ["N", 0.6636, 0.1658, 0.5984], ["N", 0.8304, 0.4965, 0.6004], ["N", 0.0009, 0.8349, 0.6001], ["N", 0.9952, 0.3329, 0.5982], ["Ga", 0.1681, 0.6681, 0.5567], ["Ga", 0.3327, 0.0002, 0.5577], ["Ga", 0.1655, 0.1669, 0.557], ["Ga", 0.333, 0.4998, 0.5581], ["Ga", 0.5006, 0.8332, 0.5574], ["Ga", 0.4992, 0.3342, 0.5566], ["Ga", 0.6663, 0.6657, 0.5574], ["Ga", 0.8321, 0.0001, 0.5579], ["Ga", 0.6664, 0.1662, 0.5564], ["Ga", 0.8329, 0.4997, 0.5571], ["Ga", 0.0008, 0.8337, 0.5572], ["Ga", 0.9995, 0.3329, 0.5564], ["N", 0.0, 0.5, 0.543], ["N", 0.1667, 0.8333, 0.543], ["N", 0.0, 0.0, 0.543], ["N", 0.1667, 0.3333, 0.543], ["N", 0.3333, 0.6667, 0.543], ["N", 0.3333, 0.1667, 0.543], ["N", 0.5, 0.5, 0.543], ["N", 0.6667, 0.8333, 0.543], ["N", 0.5, 0.0, 0.543], ["N", 0.6667, 0.3333, 0.543], ["N", 0.8333, 0.6667, 0.543], ["N", 0.8333, 0.1667, 0.543], ["Ga", 0.0, 0.5, 0.5002], ["Ga", 0.1667, 0.8333, 0.5002], ["Ga", 0.0, 0.0, 0.5002], ["Ga", 0.1667, 0.3333, 0.5002], ["Ga", 0.3333, 0.6667, 0.5002], ["Ga", 0.3333, 0.1667, 0.5002], ["Ga", 0.5, 0.5, 0.5002], ["Ga", 0.6667, 0.8333, 0.5002], ["Ga", 0.5, 0.0, 0.5002], ["Ga", 0.6667, 0.3333, 0.5002], ["Ga", 0.8333, 0.6667, 0.5002], ["Ga", 0.8333, 0.1667, 0.5002], ["N", 0.1667, 0.6667, 0.4862], ["N", 0.3333, 1.0, 0.4862], ["N", 0.1667, 0.1667, 0.4862], ["N", 0.3333, 0.5, 0.4862], ["N", 0.5, 0.8333, 0.4862], ["N", 0.5, 0.3333, 0.4862], ["N", 0.6667, 0.6667, 0.4862], ["N", 0.8333, 1.0, 0.4862], ["N", 0.6667, 0.1667, 0.4862], ["N", 0.8333, 0.5, 0.4862], ["N", 0.0, 0.8333, 0.4862], ["N", 1.0, 0.3333, 0.4862], ["Ga", 0.1667, 0.6667, 0.4434], ["Ga", 0.3333, 1.0, 0.4434], ["Ga", 0.1667, 0.1667, 0.4434], ["Ga", 0.3333, 0.5, 0.4434], ["Ga", 0.5, 0.8333, 0.4434], ["Ga", 0.5, 0.3333, 0.4434], ["Ga", 0.6667, 0.6667, 0.4434], ["Ga", 0.8333, 1.0, 0.4434], ["Ga", 0.6667, 0.1667, 0.4434], ["Ga", 0.8333, 0.5, 0.4434], ["Ga", 0.0, 0.8333, 0.4434], ["Ga", 1.0, 0.3333, 0.4434], ["N", 0.0, 0.5, 0.4294], ["N", 0.1667, 0.8333, 0.4294], ["N", 0.0, 0.0, 0.4294], ["N", 0.1667, 0.3333, 0.4294], ["N", 0.3333, 0.6667, 0.4294], ["N", 0.3333, 0.1667, 0.4294], ["N", 0.5, 0.5, 0.4294], ["N", 0.6667, 0.8333, 0.4294], ["N", 0.5, 0.0, 0.4294], ["N", 0.6667, 0.3333, 0.4294], ["N", 0.8333, 0.6667, 0.4294], ["N", 0.8333, 0.1667, 0.4294], ["Ga", 0.0, 0.5, 0.3866], ["Ga", 0.1667, 0.8333, 0.3866], ["Ga", 0.0, 0.0, 0.3866], ["Ga", 0.1667, 0.3333, 0.3866], ["Ga", 0.3333, 0.6667, 0.3866], ["Ga", 0.3333, 0.1667, 0.3866], ["Ga", 0.5, 0.5, 0.3866], ["Ga", 0.6667, 0.8333, 0.3866], ["Ga", 0.5, 0.0, 0.3866], ["Ga", 0.6667, 0.3333, 0.3866], ["Ga", 0.8333, 0.6667, 0.3866], ["Ga", 0.8333, 0.1667, 0.3866], ["N", 0.1667, 0.6667, 0.3725], ["N", 0.3333, 1.0, 0.3725], ["N", 0.1667, 0.1667, 0.3725], ["N", 0.3333, 0.5, 0.3725], ["N", 0.5, 0.8333, 0.3725], ["N", 0.5, 0.3333, 0.3725], ["N", 0.6667, 0.6667, 0.3725], ["N", 0.8333, 1.0, 0.3725], ["N", 0.6667, 0.1667, 0.3725], ["N", 0.8333, 0.5, 0.3725], ["N", 0.0, 0.8333, 0.3725], ["N", 1.0, 0.3333, 0.3725], ["H", 0.3333, 1.0, 0.3502], ["H", 0.1667, 0.1667, 0.3502], ["H", 0.3333, 0.5, 0.3502], ["H", 0.5, 0.8333, 0.3502], ["H", 0.6667, 0.6667, 0.3502], ["H", 0.6667, 0.1667, 0.3502], ["H", 0.8333, 0.5, 0.3502], ["H", 0.0, 0.8333, 0.3502], ["H", 1.0, 0.3333, 0.3502], ["Ga", 0.005, 0.5046, 0.0007], ["Ga", 0.1663, 0.8296, 0.9991], ["Ga", 0.0033, 0.9964, 0.9989], ["Ga", 0.1743, 0.3367, 0.9995], ["Ga", 0.3333, 0.6647, 0.0001], ["Ga", 0.3473, 0.1582, 0.9995], ["Ga", 0.4995, 0.4991, 0.003], ["Ga", 0.6697, 0.8374, 0.0015], ["Ga", 0.495, 0.0041, 0.0006], ["Ga", 0.6668, 0.3318, 0.9968], ["Ga", 0.8306, 0.6661, 0.0002], ["Ga", 0.8474, 0.172, 0.9997], ["N", 0.1723, 0.6696, 0.0148], ["N", 0.3259, 0.9904, 0.0171], ["N", 0.1745, 0.1647, 0.0106], ["N", 0.3347, 0.5005, 0.0152], ["N", 0.5007, 0.8372, 0.0128], ["N", 0.5023, 0.3313, 0.0142], ["N", 0.6658, 0.6688, 0.015], ["N", 0.8421, 0.0033, 0.0143], ["N", 0.6751, 0.1684, 0.012], ["N", 0.832, 0.4991, 0.0131], ["N", 0.9983, 0.8299, 0.0136], ["N", 0.0082, 0.3367, 0.0142], ["Ga", 0.1678, 0.668, 0.0568], ["Ga", 0.3317, 0.9984, 0.058], ["Ga", 0.1681, 0.1662, 0.0555], ["Ga", 0.3329, 0.5002, 0.0573], ["Ga", 0.4994, 0.834, 0.0563], ["Ga", 0.5005, 0.3323, 0.0567], ["Ga", 0.6671, 0.6673, 0.0573], ["Ga", 0.8352, 0.001, 0.0568], ["Ga", 0.6683, 0.1677, 0.0558], ["Ga", 0.8326, 0.4996, 0.056], ["Ga", 0.0002, 0.8328, 0.0564], ["Ga", 0.0011, 0.334, 0.0566], ["N", 0.0, 0.5, 0.0708], ["N", 0.1667, 0.8333, 0.0708], ["N", 0.0, 0.0, 0.0708], ["N", 0.1667, 0.3333, 0.0708], ["N", 0.3333, 0.6667, 0.0708], ["N", 0.3333, 0.1667, 0.0708], ["N", 0.5, 0.5, 0.0708], ["N", 0.6667, 0.8333, 0.0708], ["N", 0.5, 0.0, 0.0708], ["N", 0.6667, 0.3333, 0.0708], ["N", 0.8333, 0.6667, 0.0708], ["N", 0.8333, 0.1667, 0.0708], ["Ga", 0.0, 0.5, 0.1136], ["Ga", 0.1667, 0.8333, 0.1136], ["Ga", 0.0, 0.0, 0.1136], ["Ga", 0.1667, 0.3333, 0.1136], ["Ga", 0.3333, 0.6667, 0.1136], ["Ga", 0.3333, 0.1667, 0.1136], ["Ga", 0.5, 0.5, 0.1136], ["Ga", 0.6667, 0.8333, 0.1136], ["Ga", 0.5, 0.0, 0.1136], ["Ga", 0.6667, 0.3333, 0.1136], ["Ga", 0.8333, 0.6667, 0.1136], ["Ga", 0.8333, 0.1667, 0.1136], ["N", 0.1667, 0.6667, 0.1276], ["N", 0.3333, 1.0, 0.1276], ["N", 0.1667, 0.1667, 0.1276], ["N", 0.3333, 0.5, 0.1276], ["N", 0.5, 0.8333, 0.1276], ["N", 0.5, 0.3333, 0.1276], ["N", 0.6667, 0.6667, 0.1276], ["N", 0.8333, 1.0, 0.1276], ["N", 0.6667, 0.1667, 0.1276], ["N", 0.8333, 0.5, 0.1276], ["N", 0.0, 0.8333, 0.1276], ["N", 1.0, 0.3333, 0.1276], ["Ga", 0.1667, 0.6667, 0.1705], ["Ga", 0.3333, 1.0, 0.1705], ["Ga", 0.1667, 0.1667, 0.1705], ["Ga", 0.3333, 0.5, 0.1705], ["Ga", 0.5, 0.8333, 0.1705], ["Ga", 0.5, 0.3333, 0.1705], ["Ga", 0.6667, 0.6667, 0.1705], ["Ga", 0.8333, 1.0, 0.1705], ["Ga", 0.6667, 0.1667, 0.1705], ["Ga", 0.8333, 0.5, 0.1705], ["Ga", 0.0, 0.8333, 0.1705], ["Ga", 1.0, 0.3333, 0.1705], ["N", 0.0, 0.5, 0.1845], ["N", 0.1667, 0.8333, 0.1845], ["N", 0.0, 0.0, 0.1845], ["N", 0.1667, 0.3333, 0.1845], ["N", 0.3333, 0.6667, 0.1845], ["N", 0.3333, 0.1667, 0.1845], ["N", 0.5, 0.5, 0.1845], ["N", 0.6667, 0.8333, 0.1845], ["N", 0.5, 0.0, 0.1845], ["N", 0.6667, 0.3333, 0.1845], ["N", 0.8333, 0.6667, 0.1845], ["N", 0.8333, 0.1667, 0.1845], ["Ga", 0.0, 0.5, 0.2273], ["Ga", 0.1667, 0.8333, 0.2273], ["Ga", 0.0, 0.0, 0.2273], ["Ga", 0.1667, 0.3333, 0.2273], ["Ga", 0.3333, 0.6667, 0.2273], ["Ga", 0.3333, 0.1667, 0.2273], ["Ga", 0.5, 0.5, 0.2273], ["Ga", 0.6667, 0.8333, 0.2273], ["Ga", 0.5, 0.0, 0.2273], ["Ga", 0.6667, 0.3333, 0.2273], ["Ga", 0.8333, 0.6667, 0.2273], ["Ga", 0.8333, 0.1667, 0.2273], ["N", 0.1667, 0.6667, 0.2413], ["N", 0.3333, 1.0, 0.2413], ["N", 0.1667, 0.1667, 0.2413], ["N", 0.3333, 0.5, 0.2413], ["N", 0.5, 0.8333, 0.2413], ["N", 0.5, 0.3333, 0.2413], ["N", 0.6667, 0.6667, 0.2413], ["N", 0.8333, 1.0, 0.2413], ["N", 0.6667, 0.1667, 0.2413], ["N", 0.8333, 0.5, 0.2413], ["N", 0.0, 0.8333, 0.2413], ["N", 1.0, 0.3333, 0.2413], ["H", 0.3333, 1.0, 0.2636], ["H", 0.1667, 0.1667, 0.2636], ["H", 0.3333, 0.5, 0.2636], ["H", 0.5, 0.8333, 0.2636], ["H", 0.6667, 0.6667, 0.2636], ["H", 0.6667, 0.1667, 0.2636], ["H", 0.8333, 0.5, 0.2636], ["H", 0.0, 0.8333, 0.2636], ["H", 1.0, 0.3333, 0.2636], ["O", 0.7955, 0.9776, 0.9135], ["O", 0.0882, 0.2902, 0.6535], ["Al", 0.8556, 0.827, 0.6675], ["O", 0.0396, 0.221, 0.7646], ["Al", 0.1502, 0.9601, 0.9376], ["Al", 0.7181, 0.032, 0.9404], ["O", 0.0859, 0.5099, 0.8559], ["O", 0.603, 0.5452, 0.857], ["O", 0.3642, 0.1306, 0.6961], ["O", 0.6915, 0.7903, 0.6535], ["Al", 0.9681, 0.3522, 0.6716], ["Al", 0.988, 0.866, 0.8717], ["O", 0.8938, 0.4624, 0.6915], ["Al", 0.3607, 0.4984, 0.9413], ["Ti", 0.8201, 0.106, 0.725], ["O", 0.6493, 0.5344, 0.9091], ["Al", 0.1836, 0.6252, 0.7809], ["Ti", 0.8284, 0.8429, 0.9385], ["O", 0.1032, 0.9083, 0.839], ["Al", 0.6448, 0.5048, 0.9463], ["O", 0.6954, 0.0451, 0.6974], ["Ti", 0.487, 0.2999, 0.6769], ["Al", 0.2151, 0.4968, 0.8366], ["O", 0.2974, 0.6264, 0.8089], ["Ti", 0.282, 0.8815, 0.8875], ["Ti", 0.0071, 0.7842, 0.8063], ["O", 0.8867, 0.2308, 0.8756], ["O", 0.3744, 0.0345, 0.7531], ["O", 0.8798, 0.5922, 0.8066], ["Al", 0.9156, 0.0987, 0.8878], ["Al", 0.1409, 0.1733, 0.6678], ["O", 0.7045, 0.8762, 0.962], ["O", 0.9591, 0.5832, 0.9071], ["O", 0.5937, 0.2747, 0.6498], ["O", 0.1629, 0.2213, 0.7042], ["O", 0.1737, 0.8468, 0.9596], ["O", 0.4548, 0.6432, 0.7061], ["Ti", 0.4812, 0.4775, 0.8248], ["Al", 0.0404, 0.2889, 0.937], ["O", 0.2611, 0.735, 0.9135], ["O", 0.8901, 0.6923, 0.6539], ["O", 0.3463, 0.8467, 0.7049], ["Al", 0.7593, 0.5365, 0.8403], ["O", 0.1217, 0.9733, 0.7242], ["Al", 0.9754, 0.4563, 0.7285], ["O", 0.4715, 0.6542, 0.913], ["O", 0.5029, 0.0022, 0.6539], ["O", 0.042, 0.4711, 0.7665], ["O", 0.5712, 0.4488, 0.7066], ["O", 0.0912, 0.0999, 0.8127], ["O", 0.1289, 0.9034, 0.8988], ["O", 0.3489, 0.6429, 0.9601], ["O", 0.3657, 0.5048, 0.8535], ["O", 0.9048, 0.9902, 0.7313], ["O", 0.9293, 0.9897, 0.8616], ["Ti", 0.5267, 0.136, 0.9339], ["Al", 0.9149, 0.0045, 0.8228], ["Al", 0.2461, 0.2165, 0.9036], ["O", 0.3261, 0.866, 0.8515], ["Ti", 0.1051, 0.1277, 0.7367], ["O", 0.278, 0.1344, 0.9337], ["Ti", 0.7532, 0.4217, 0.7849], ["O", 0.8862, 0.1713, 0.9591], ["Al", 0.3552, 0.8433, 0.6663], ["O", 0.1855, 0.8146, 0.6558], ["O", 0.6376, 0.8476, 0.7725], ["O", 0.1774, 0.7711, 0.7971], ["O", 0.4559, 0.1048, 0.9717], ["O", 0.3065, 0.219, 0.6516], ["O", 0.2596, 0.2036, 0.763], ["Al", 0.4575, 0.7378, 0.7872], ["O", 0.1118, 0.3538, 0.8121], ["O", 0.0418, 0.5119, 0.6503], ["Al", 0.1767, 0.2549, 0.7921], ["O", 0.5171, 0.4897, 0.6563], ["O", 0.7403, 0.1287, 0.7571], ["O", 0.0685, 0.1838, 0.9102], ["O", 0.6177, 0.2452, 0.7011], ["Al", 0.7067, 0.743, 0.784], ["O", 0.8123, 0.3172, 0.8001], ["Ti", 0.0102, 0.6379, 0.6786], ["O", 0.34, 0.3088, 0.8121], ["Ti", 0.9131, 0.8059, 0.7344], ["O", 0.4953, 0.4968, 0.9624], ["O", 0.4929, 0.9149, 0.8005], ["O", 0.3639, 0.7021, 0.6535], ["Ti", 0.9427, 0.4148, 0.88], ["O", 0.1946, 0.3613, 0.9587], ["O", 0.0315, 0.527, 0.9628], ["Al", 0.4207, 0.765, 0.9311], ["O", 0.6286, 0.4348, 0.8134], ["O", 0.3342, 0.6923, 0.7568], ["O", 0.7886, 0.4419, 0.8683], ["O", 0.0633, 0.4278, 0.9142], ["O", 0.3581, 0.3971, 0.9096], ["O", 0.8384, 0.8296, 0.8103], ["Al", 0.2294, 0.1019, 0.8338], ["O", 0.1387, 0.5805, 0.7104], ["Al", 0.3375, 0.9081, 0.8142], ["Al", 0.6732, 0.0117, 0.7867], ["Ti", 0.5834, 0.6212, 0.6882], ["O", 0.6962, 0.1747, 0.9269], ["O", 0.9883, 0.7197, 0.7111], ["O", 0.6468, 0.3552, 0.957], ["Ti", 0.2937, 0.982, 0.7193], ["O", 0.8742, 0.7876, 0.9056], ["O", 0.5336, 0.6248, 0.7982], ["O", 0.8138, 0.4443, 0.7448], ["O", 0.7714, 0.7511, 0.7008], ["Al", 0.4916, 0.536, 0.8876], ["O", 0.8308, 0.0899, 0.8077], ["O", 0.0008, 0.9969, 0.6564], ["O", 0.4261, 0.0356, 0.9013], ["O", 0.9984, 0.958, 0.9563], ["O", 0.0156, 0.8481, 0.7707], ["O", 0.348, 0.0754, 0.81], ["Al", 0.0911, 0.5924, 0.9291], ["O", 0.2613, 0.1675, 0.8686], ["O", 0.7626, 0.68, 0.7556], ["O", 0.7864, 0.6688, 0.9601], ["O", 0.8115, 0.2221, 0.6529], ["O", 0.9459, 0.289, 0.7107], ["O", 0.8799, 0.6947, 0.8583], ["Al", 0.646, 0.3646, 0.7283], ["Al", 0.6477, 0.1476, 0.6738], ["Al", 0.8212, 0.5992, 0.8932], ["O", 0.5657, 0.3082, 0.7636], ["Al", 0.9527, 0.2863, 0.7895], ["O", 0.5258, 0.9394, 0.9433], ["Al", 0.3963, 0.1749, 0.7759], ["Al", 0.3199, 0.6796, 0.7181]]}, "definitions": "The barrier for holes is the channel's valence edge less the insulator's, and that for electrons is the insulator's conduction edge less the channel's. By our own rule, the glass's valence edge passes over one filled level for every 20 anions, which in oxides usually puts it 0.2 to 0.7 eV under the highest, and with nitrogen can put it further. Its conduction edge passes over up to as many empty levels that are spread over fewer than ten atoms.", "run_times": ["r²SCAN and HSE06 on the channel's crystal (4 atoms): 11 s on 16 vCPUs (Intel Xeon).", "melt, quench and vibrations of the glass with PET-MAD, 6 runs (114 atoms): 2,612 to 3,048 s each on 4 vCPUs (AMD EPYC).", "r²SCAN relaxation of the glass in the DFT code, 6 runs (114 atoms): 104 to 600 s each on 16 vCPUs (AMD EPYC, Intel Xeon).", "levels of the glass in the DFT code, once with HSE06 and twice with dielectric-dependent PBE0, 6 runs (114 atoms): 201 to 953 s each on 16 vCPUs (AMD EPYC).", "melt and quench of the insulator on the channel with PET-MAD, 10 runs (299 atoms): 693 to 1,829 s each on 16 vCPUs (AMD EPYC, Intel Xeon).", "r²SCAN relaxation of the stack in the DFT code, 10 runs (389 atoms): 298 to 948 s each on 16 vCPUs (AMD EPYC, Intel Xeon)."]}